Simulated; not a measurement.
{"formula": "PuNbO4", "space_group": "C2/c", "property": "altermagnetism and spin splitting", "method": {"name": "r²SCAN+U (U = 1 eV on Pu)", "program": "dft", "known_error": "Its classing of a given order agreed with a second analysis for all 137 antiferromagnets in our tests, so it is as sure as the calculated order and structure."}, "notes": ["The values leave out spin–orbit coupling.", "The remaining notes are on the crystal's structure and ground state.", "The moments on plutonium are the spins alone, without the orbital moment, which opposes the spin and is usually as large or larger. The real moments on plutonium, and their order, may be quite different, or they may vanish. With five 5f electrons plutonium's real moment is about 1 μB at most, and with six it is zero, so a larger spin here doesn't mean a larger real moment.", "With spin–orbit coupling a gap in r²SCAN+U is usually too narrow, so it needn't be nearer the real one than the gap without.", "r²SCAN+U can choose the wrong magnetic order, or give one to a crystal that really has none."], "structure": {"cell": {"a": 7.257, "b": 11.282, "c": 5.162, "beta": 131.18}, "sites": [["Pu", "4e", 0, 0.1307, 0.25], ["Nb", "4e", 0, 0.6042, 0.25], ["O", "8f", 0.1516, 0.2918, 0.6611], ["O", "8f", 0.2377, 0.4688, 0.1936]], "relaxed_in": "r²SCAN+U (U = 1 eV on Pu)", "starting_structure": "a calculated one, made by putting other elements into a structure from the Materials Project or the Crystallography Open Database and relaxing it with the learned potential PET-OMat"}, "values": {"is_altermagnet": false, "largest_spin_moment_within_a_sphere_μB": 4.45}, "ground_state": {"method": "r²SCAN+U", "program": "dft", "energy_above_hull_meV_per_atom": 0, "magnetic_order": "antiferromagnetic"}, "notes_on_the_results": {"notes": ["In the calculated order, spins are opposed in all of the Pu–Pu pairs at 3.84 Å and in all at 3.92 Å. The real crystal's pattern can be another.", "It isn't an altermagnet, since an inversion takes one spin's atoms to the other's, which makes the two spins' bands the same at every k-point. None of the orders that were searched is one."]}}